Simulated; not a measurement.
{"formula": "FeCr2SeS3", "space_group": "Cm", "property": "relaxed structure and formation energy", "method": {"name": "r²SCAN", "program": "dft", "known_error": "On compounds other than oxides and halides in our tests, it missed measured formation enthalpies by 0.06 eV per atom and volumes by 1.6% on average. Its competing phases and elements may have used any of our builds. Put on one zero, their energies agreed within 0.13 meV per atom in nine of ten, but about one magnetic run in fifty ended in another state."}, "notes": ["A learned potential took the relaxation's first steps, and DFT finished it. No distortion of lower symmetry was looked for, except any that an order of spins or orbitals brings, so the crystal may be unstable against one.", "The hull is built from a list of measured and predicted phases of these elements, in the same method. Most of those were relaxed by a learned potential and then loosely by DFT, which in a few left the potential's cell as it was.", "In our tests the cohesive energies of 22 transition metals missed by 0.4 eV per atom on average, and a compound carries its elements' errors in proportion.", "A label such as Cr1 counts that element's sites, in the structure's order.", "The relaxed crystal is itself among the listed phases, one from the Materials Project.", "r²SCAN's large moments can open a gap in a chalcogenide or pnictide of Fe, Co or Ni that is really a metal, as FeSe is, though a real gap may also be over twice as wide.", "r²SCAN can choose the wrong magnetic order, or give one to a crystal that really has none."], "caution": "Some of these results are doubtful; see the notes after them.", "structure": {"cell": {"a": 13.219, "b": 3.511, "c": 6.106, "beta": 119.39}, "sites": [["Fe", "2a", 0, 0, 0], ["Cr", "2a", 0.2519, 0, 0.2832], ["Cr", "2a", 0.7305, 0, 0.7312], ["Se", "2a", 0.365, 0, 0.0497], ["S", "2a", 0.1245, 0, 0.4559], ["S", "2a", 0.6291, 0, 0.9757], ["S", "2a", 0.8585, 0, 0.5576]], "relaxed_in": "r²SCAN", "before_relaxation": {"source": "a calculated one from the Alexandria database", "space_group": "Cm", "cell": {"a": 12.345, "b": 3.37, "c": 5.843, "beta": 116.85}, "sites": [["Fe", "2a", 0, 0, 0], ["Cr", "2a", 0.2479, 0, 0.3143], ["Cr", "2a", 0.7235, 0, 0.6806], ["Se", "2a", 0.3542, 0, 0.024], ["S", "2a", 0.0967, 0, 0.4359], ["S", "2a", 0.6306, 0, 0.9809], ["S", "2a", 0.876, 0, 0.5613]]}}, "values": {"formation_energy_eV_per_atom": -0.842, "energy_above_hull_meV_per_atom": 33, "cohesive_energy_eV_per_atom": 4.13, "band_gap_eV": 0.07, "gap_is_direct": false, "least_direct_gap_eV": 0.14, "density_g_per_cm3": 4.51, "volume_Å3_per_atom": 17.64, "magnetic_order": "ferrimagnetic", "kind_of_order_is_decided_in_this_method": false, "net_moment_μB_per_formula_unit": 2.0, "dimensions_of_bonding": 3, "is_polar": true, "nearest_neighbours_Å": {"Cr–S": 2.36, "Fe–S": 2.42, "Cr–Se": 2.52}, "neighbours": {"Fe": "4 S (1 at 2.42, 1 at 2.44 and 2 at 2.50 Å), 2 Se at 2.63 Å and 1 Cr at 2.90 Å [FeS₄Se₂ octahedron, angles 84 to 96°]", "Cr1": "5 S (2 at 2.36, 1 at 2.39 and 2 at 2.50 Å), 1 Se at 2.52 Å and 1 Fe at 2.90 Å [CrS₅Se octahedron, angles 86 to 96°]", "Cr2": "4 S (2 at 2.36, 1 at 2.40 and 1 at 2.45 Å) and 2 Se at 2.58 Å [CrS₄Se₂ octahedron, angles 85 to 97°]", "Se": "3 Cr (1 at 2.52 and 2 at 2.58 Å) and 2 Fe at 2.63 Å", "S1 and S3": "3 Cr at 2.36 to 2.40 Å and 1 Fe at 2.42 to 2.44 Å", "S2": "3 Cr (1 at 2.45 and 2 at 2.50 Å) and 2 Fe at 2.50 Å"}, "shortest_distances_of_other_pairs_Å": {"Cr–Cr": 3.38, "Fe–Fe": 3.51}, "lowest_mixture_of_other_formulas": [{"formula": "FeCr2S4", "space_group": "Fd-3m", "share_of_atoms": 0.75, "formation_energy_eV_per_atom": -0.929, "structure_is_from": "the Materials Project"}, {"formula": "Cr2Se3", "space_group": "R-3", "share_of_atoms": 0.179, "formation_energy_eV_per_atom": -0.834, "structure_is_from": "the Materials Project"}, {"formula": "FeSe", "space_group": "P4/nmm", "share_of_atoms": 0.071, "formation_energy_eV_per_atom": -0.411, "structure_is_from": "the Materials Project"}], "energy_above_that_mixture_meV_per_atom": 33}, "notes_on_the_results": {"notes": ["Through its 2 Se and 4 S, Fe shares faces with 2 Cr, edges with 2 Fe, and corners with 12 Cr. Through its 1 Se and 5 S, Cr1 shares a face with 1 Fe, edges with 6 Cr, and corners with 6 Fe. Through its 2 Se and 4 S, Cr2 shares a face with 1 Fe, edges with 6 Cr, and corners with 6 Fe.", "The formation energy is relative to ferromagnetic bcc Fe, antiferromagnetic bcc Cr, trigonal Se and orthorhombic S₈.", "Another structure of this formula, one from the Materials Project in space group Imm2, lies 31 meV per atom below the crystal. That structure has a formation energy of −0.873 eV per atom and 18.4 Å³ per atom, and is listed with 14 atoms in its primitive cell. On its own mesh of k-points, that structure's gap is 0.4 eV in r²SCAN (a full calculation may find another magnetic order, and a gap that differs by about 1 eV).", "The magnetic order is undecided, since the lowest states are too close to rank with confidence.", "The gap depends on the order: in r²SCAN and on the same k-points, another state, with opposed spins and no net moment, has a gap of 0.50 eV.", "The band gap is indirect, from a point near k = (0, 0.23, 0) to a point near k = (1, 0.19, −0.5). Both edges of the gap belong to the majority spin. The least direct gap within one spin lies at a point near k = (1, 0.21, −0.5). Here k is in the reciprocal axes of the conventional cell."]}, "run_times": {"relaxation_and_ground_state": ["The learned potential PET-OMat, first guess at the structure, which DFT may not use (7 atoms): 9 s on 4 vCPUs (Intel Xeon).", "r²SCAN single point, 16 runs: from 13 s (7 atoms, 160 k-points, light settings) to 51 s (7 atoms, 324 k-points, spin-polarised) on 4 vCPUs (AMD EPYC), summing to 6.7 min.", "r²SCAN single point, 38 runs (spin-polarised): from 10 s (14 atoms, 100 k-points, light settings) to 46 s (14 atoms, 192 k-points, light settings) on 16 vCPUs (AMD EPYC), summing to 13 min.", "r²SCAN relaxation, 10 runs (spin-polarised): from 15 s (7 atoms, 160 k-points, 2 steps) to 45 s (7 atoms, 384 k-points, 8 steps) on 16 vCPUs (AMD EPYC), summing to 4.9 min.", "r²SCAN single point (14 atoms, 216 k-points, spin-polarised, light settings): 47 s on 16 vCPUs (AMD EPYC).", "r²SCAN single point with band energies, 2 runs (7 atoms, 768 k-points, spin-polarised): 31 s (bands at 19 k-points) and 64 s (bands at 484 k-points) on 16 vCPUs (AMD EPYC).", "Together these used 5.9 vCPU-hours."]}}